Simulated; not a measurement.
{"formula": "Li2CuRhO4", "space_group": "P2/m", "property": "magnetic ground state among collinear orders", "method": {"name": "r²SCAN", "program": "dft", "known_error": "On oxides and halides that come out as metals without a U in our tests, it told rightly whether a magnet has a net moment or is an antiferromagnet in 25 of 44, and gave moments to 32 of 38 that have no magnetic order. Its competing phases and elements may have used any of our builds. Put on one zero, their energies agreed within 0.13 meV per atom in nine of ten, but about one magnetic run in fifty ended in another state."}, "notes": ["The moments are spins alone, and a site's is that within a sphere whose radius is about 0.4 of its atom's shortest bond. That holds only a third to three quarters of a 4d or 5d ion's spin.", "A label such as O1 counts that element's sites, in the structure's order.", "The polarisation is averaged over about 0.1 eV.", "r²SCAN binds monovalent Cu in oxides too weakly against divalent Cu and the metal, by about 0.1 eV for each Cu atom in our test against measurement. So it makes Cu₂O unstable against CuO and Cu, though the real one is stable.", "Without a U, r²SCAN can turn an insulating oxide or halide with moments into a metal.", "r²SCAN can give a metal moments that are too large, or that the real one lacks, and can choose the wrong order."], "caution": "Some of these results are doubtful; see the notes after them.", "structure": {"cell": {"a": 5.323, "b": 2.809, "c": 5.581, "beta": 116.88}, "sites": [["Li", "1a", 0, 0, 0], ["Li", "1f", 0, 0.5, 0.5], ["Cu", "1e", 0.5, 0.5, 0], ["Rh", "1g", 0.5, 0, 0.5], ["O", "2m", 0.3169, 0, 0.7471], ["O", "2n", 0.2201, 0.5, 0.2753]], "relaxed_in": "r²SCAN", "starting_structure": "a calculated one from the Alexandria database"}, "values": {"magnetic_order": "ferrimagnetic", "kind_of_order_is_decided_in_this_method": false, "net_moment_μB_per_formula_unit": 0.0, "site_moments_μB": {"Cu": 0.45, "Rh": -0.41, "O1": 0.08, "O2": -0.06}, "spin_polarisation_at_fermi_level_percent": 100, "whole_band_gap_of_the_insulating_spin_eV": 1.01, "list_of_orders": [{"order": "the ground state's order (spins opposed in none of the Cu–Cu pairs at 2.81 Å, all of the Cu–Rh pairs at 3.13 Å, all at 4.96 Å and none of the Cu–Cu pairs at 5.33 Å)", "energy_meV_per_magnetic_atom": -3.6}, {"order": "spins opposed in none of the Cu–Cu pairs at 2.81 Å, half of the Cu–Rh pairs at 3.13 Å, half at 4.96 Å and none of the Cu–Cu pairs at 5.33 Å", "energy_meV_per_magnetic_atom": -1.5}, {"order": "parallel spins", "energy_meV_per_magnetic_atom": 0}, {"order": "spins opposed in all of the Cu–Cu pairs at 2.81 Å and all at 5.33 Å (no moment on Rh)", "energy_meV_per_magnetic_atom": 31}]}, "ground_state": {"method": "r²SCAN", "program": "dft", "energy_above_hull_meV_per_atom": 22}, "notes_on_the_results": {"notes": ["By their coarse meshes of k-points, the list's energies can be several meV off.", "The magnetic order is undecided, since the lowest states are too close to rank with confidence. One of them has a net moment of 0.6 μB per formula unit, and the values are for another. Spins are parallel out to 2.81 Å, and opposed in all of the Cu–Rh pairs at 3.12 Å.", "This is the lowest state found from 15 collinear starts. The list's distances and energies, per Cu or Rh atom, are from rougher runs with fewer k-points, on the structure relaxed from parallel spins. With the two compared states relaxed and with the full k-points, this state lies 3.2 meV per Cu or Rh atom below parallel spins. The list leaves out further states, from +0.7 up.", "It is a half-metal, with its gap in the spin of the negative moments.", "The ground state leaves out spin–orbit coupling, which is strong on Rh, and can change or remove the moments, and with them the order and any gap."]}}